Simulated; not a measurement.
{"formula": "SrPt5Sb2", "space_group": "Immm", "property": "Bader charges", "method": {"name": "r²SCAN, with Bader's analysis of the density", "program": "our DFT code", "known_error": "In our tests on over 100 crystals, our DFT code's and VASP's mean charges of an element differed by 0.01 e in the median, and by about 0.3 e at most, in perchlorates, where our DFT code's match a calculation with all the electrons."}, "notes": ["Sites are numbered by element in the order of the structure's list, and are given only where an element's atoms differ by 0.05 e or more.", "A Bader charge is not an oxidation state: in a salt it's usually smaller, and in an alloy it also counts how the atoms share the space.", "Our own script averages the atoms' charges, and gives any maximum of the density on a bond between two like atoms of a non-metal or metalloid to those atoms.", "Electrons between the atoms, as in an electride, count as an atom's unless the density has a maximum there.", "The values leave out spin–orbit coupling."], "structure": {"cell": {"a": 4.174, "b": 7.245, "c": 10.639}, "sites": [["Sr", "2a", 0, 0, 0], ["Pt", "2d", 0.5, 0, 0.5], ["Pt", "8l", 0, 0.1925, 0.3679], ["Sb", "4j", 0.5, 0, 0.2531]], "relaxed_in": "r²SCAN", "starting_structure": "a calculated one from the Alexandria database"}, "values": {"mean_charges_e": {"Sr": 1.45, "Pt": -0.56, "Sb": 0.69}, "charges_of_unlike_sites_e": {"Pt1": -0.38, "Pt2": -0.61}, "mean_basin_volumes_Å3": {"Sr": 18.1, "Pt": 21.1, "Sb": 18.7}}, "ground_state": {"method": "r²SCAN", "program": "our DFT code", "energy_above_hull_meV_per_atom": 107, "magnetic_order": "none"}, "run_times": {"this_property": ["Our DFT code, r²SCAN single point with Bader charges (8 atoms, 540 k-points): 32 s on 4 vCPUs (Intel Xeon)."]}}